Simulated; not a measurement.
{"title": "Infrared bands before and after a step. Surface group's replacement, on hydroxylated monoclinic HfO₂(-111), with 2.3 terminal OH and 2.3 bridging OH per nm²: aniline replaces a surface OH with NHPh, releasing H₂O", "sort": "surface group's replacement", "process": "Steps of this sort occur in a surface's treatment before or during atomic layer deposition. These molecules and this surface are one of many combinations that were calculated for comparison, and need not be a working process.", "equation": "OH* + aniline → NHPh* + H₂O", "notation": "A star marks what is bound to the surface.", "surface": "hydroxylated monoclinic HfO₂(-111), with 2.3 terminal OH and 2.3 bridging OH per nm²", "molecules": ["aniline", "H₂O, water"], "series": [{"series": "on several surfaces: aniline replaces a surface OH with NHPh, releasing H₂O", "what_changes": "the surface", "here": "hydroxylated monoclinic HfO₂(-111), with 2.3 terminal OH and 2.3 bridging OH per nm²"}, {"series": "on hydroxylated monoclinic HfO₂(-111), with 2.3 terminal OH and 2.3 bridging OH per nm²: HY replaces a surface OH with Y, releasing H₂O", "what_changes": "the molecule HY", "here": "aniline"}], "method": {"structures": "The slab was cut from the bulk crystal, with 3 trilayers, of which the lowest is held. Water was split on it, at places that were sought with the learned potential PET-MAD and ranked in r²SCAN+rVV10. Its back has the same ending, which is held too. The cell has r²SCAN+rVV10's own lattice constants. A terminal OH can lean over to bridge two Hf at almost no change of energy, so an adsorbate can move it. On the like face of ZrO₂ every OH is bridging. A learned potential (or in a few steps a rule) proposed the step's product, and r²SCAN+rVV10 in our DFT code relaxed it and the surface before the step. Lower forms may exist. The periodic cell is 11.87 by 12.09 Å at 114°, with about 10 Å of vacuum along z. For this record each method relaxed all but the 45 held atoms again, in that same cell, by our quasi-Newton optimiser on VASP's forces, to 0.015 eV/Å unless a doubt says otherwise.", "dft": "Plane-wave PAW DFT in VASP 6.6.1, with a cutoff of 520 eV, the Γ point alone, Gaussian smearing of 0.01 eV, a dipole correction, and no spin unless a note says so. A value is r²SCAN+rVV10's unless it names another method.", "vibrations": "Each method's force constants are from central differences of its forces, at ±0.03 Å, or ±0.015 Å for an H on C, N, O, F or another H. Only the atoms whose positions are listed move: the added and the reacting groups, some other groups whose bond to H the step stretches, shortens or turns, and some of the atoms that hold them. The others are held in place, and atoms that a translation of the slab relates share their constants.", "bands": "A band gathers nearby modes with one assignment, and gives their summed intensity and their mean wavenumber, weighted by the intensities of r²SCAN+rVV10's modes. Another method's modes, and those with every moving H replaced by D, are matched by overlap, and left out where that is poor. Modes under 300 cm⁻¹ aren't given, nor the slab's own, nor most that are dark because like groups move out of phase. A band's coupling is the kinetic energy that the held neighbours would have as free masses, as a share of its own. It's stated from 4%, where the band is less sure, and the band is left out from 8%, or from 30% for a ligand's own motion. Some that are given still lie among the slab's own phonons, and would mix with them.", "assignments": "Our code makes the assignments, by each bond's share of the potential energy and the bends' kinetic energies. Shares are rough for bends, and for bonds in a ring or a bridge, so a name with a share under half is unsure too. “On” lists a group's bonded neighbours, and a dash says nothing of a bond's order. Symmetric and antisymmetric compare a bridge's bonds to like atoms, and otherwise the like bonds of the atom that is named first. A skeletal bend changes the directions of the named atom's bonds to heavy atoms. Its share is scaled down above 1100 cm⁻¹, where such motion is mostly recoil. A group is called hydrogen-bonded if its H points towards a C, N, O or F within 2.2 Å, and weakly so within 2.6 Å. Those limits are 2.3 and 2.9 Å for a heavier chalcogen or halogen, and 1.8 and 2.05 Å for a hydride. A force constant is the Cartesian one between the bond's two atoms, along the bond, and not a valence one.", "intensities": "An intensity is the usual double-harmonic one, per mole of cells, for only the named directions of the field. The normal one is from the slope of the whole cell's dipole, so it includes the slab's screening, and is that for a field in the vacuum. That slope is found from the forces in fields of ±0.1 V/Å in PBEsol, and otherwise from the displacements. The in-plane one sums both directions, from PBEsol's Born charges by perturbation theory, with no dipole correction. These are rough on so few k-points, and what their sum misses zero by is taken off the slab's own heavy atoms. ", "anharmonicity": "“With anharmonicity” is an estimate for stretches of H, which takes each bond as a Morse oscillator whose exponent is from DFT's forces at ±0.06 Å, with one exponent for all of a carbon's H. It's rough for hydrogen-bonded groups."}, "known_errors": ["Against 27 measured bands of groups on oxides and nitrides, mostly as powders or films, r²SCAN+rVV10's wavenumbers (with anharmonicity for stretches of H, and otherwise harmonic) are a median 1.5% off, or 27 cm⁻¹, with 11 too high. 25 are within 6%, and the worst is 9% off. Of 24 differences of 20 cm⁻¹ or more between like bands, 19 have the right sign, and their median error is 60%. 2 more measured bands couldn't be matched with a calculated one. 1 hadn't finished, and couldn't turn the verdict. That missed our marks, which were a median of 2.5%, nine in ten within 6%, four signs in five, and differences to 50%.", "Intensities weren't checked on surfaces. In 21 measured bands of 8 small gases, r²SCAN+rVV10's are a median 18% off, and lie between 0.7 and 1.6 times the measured ones, which are themselves unsure by 10 to 20%.", "The former's intensities of over 10 km/mol changed by a median of under 1% (at most 87%).", "The former's intensities of over 10 km/mol changed by a median 3% (at most 25%).", "Wavenumbers are unscaled, and are for this one structure at rest, with its periodic images moving in phase. Overtones, Fermi resonances, line widths, temperature, other conformers and sites, and coupling to groups that are held are all left out."], "before_the_step": {"moving_atoms": "HfH₂O₂", "modes_given": "7 of 15", "bands": [{"assignment": "O–H stretch of OH on Hf", "at": "O121", "modes": 1, "harmonic_per_cm": {"r²SCAN+rVV10": 3809, "rev-vdW-DF2": 3684, "PBEsol": 3704}, "with_anharmonicity_per_cm": 3623, "harmonic_with_D_per_cm": 2772, "bond_Å": {"r²SCAN+rVV10": 0.961, "rev-vdW-DF2": 0.972, "PBEsol": 0.972}, "force_constant_eV_per_Å2": 49.7}, {"assignment": "O–H stretch of hydrogen-bonded OH on two Hf", "at": "O115", "modes": 1, "harmonic_per_cm": {"r²SCAN+rVV10": 3112, "rev-vdW-DF2": 2949, "PBEsol": 2687}, "with_anharmonicity_per_cm": 2813, "harmonic_with_D_per_cm": 2270, "bond_Å": {"r²SCAN+rVV10": 0.997, "rev-vdW-DF2": 1.012, "PBEsol": 1.03}, "force_constant_eV_per_Å2": 34.0, "hydrogen_bond": "1.73 Å from H to O"}, {"assignment": "bend of OH on two Hf", "at": "O115", "modes": 1, "harmonic_per_cm": {"r²SCAN+rVV10": 1088, "rev-vdW-DF2": 1080, "PBEsol": 1147}, "harmonic_with_D_per_cm": 789, "normal_intensity_km_per_mol": {"r²SCAN+rVV10": 0.4, "rev-vdW-DF2": 0.2, "PBEsol": 0.0}}, {"assignment": "bend of OH on two Hf", "at": "O115", "modes": 1, "harmonic_per_cm": {"r²SCAN+rVV10": 943, "rev-vdW-DF2": 947, "PBEsol": 1022}, "harmonic_with_D_per_cm": 686}, {"assignment": "bend of OH on Hf", "at": "O121", "modes": 1, "harmonic_per_cm": {"r²SCAN+rVV10": 689, "rev-vdW-DF2": 679, "PBEsol": 685}, "normal_intensity_km_per_mol": {"r²SCAN+rVV10": 26, "rev-vdW-DF2": 23, "PBEsol": 18}, "in_plane_intensity_km_per_mol": {"PBEsol": 86}}, {"assignment": "Hf–O stretch of OH on Hf", "at": "O121", "share_percent": 75, "mixed_with": "torsion of OH on Hf (19%)", "modes": 1, "harmonic_per_cm": {"r²SCAN+rVV10": 536, "PBEsol": 508}, "normal_intensity_km_per_mol": {"r²SCAN+rVV10": 2.7, "PBEsol": 29}, "bond_Å": {"r²SCAN+rVV10": 2.037, "rev-vdW-DF2": 2.05, "PBEsol": 2.049}, "force_constant_eV_per_Å2": 12.6}, {"assignment": "torsion of OH on Hf", "at": "O121", "share_percent": 62, "mixed_with": "Hf–O stretch of OH on Hf (24%)", "modes": 1, "harmonic_per_cm": {"r²SCAN+rVV10": 533, "PBEsol": 537}, "normal_intensity_km_per_mol": {"r²SCAN+rVV10": 61, "PBEsol": 39}, "in_plane_intensity_km_per_mol": {"PBEsol": 45}}], "strongest_left_out_for_their_coupling": ["antisymmetric Hf–O stretch of OH on two Hf", "symmetric Hf–O stretch of OH on two Hf"], "agreement": "rev-vdW-DF2's wavenumbers lie a mean 2.1% below r²SCAN+rVV10's, and it agrees on the order of 1 of 1 pair of bands 20 to 200 cm⁻¹ apart. PBEsol's wavenumbers lie a mean 1.1% below r²SCAN+rVV10's, and it agrees on the order of 3 of 3 pairs of bands 20 to 200 cm⁻¹ apart.", "positions_Å": "Hf97 -3.62 9.28 13.55; O115 -5.19 6.40 14.84; H118 -4.68 7.15 15.24; O121 -3.91 8.69 15.47; H124 -3.13 8.65 16.02"}, "after_the_step": {"moving_atoms": "HfC₆H₇NO", "modes_given": "36 of 48", "bands": [{"assignment": "O–H stretch of weakly hydrogen-bonded OH on two Hf", "at": "O115", "modes": 1, "harmonic_per_cm": {"r²SCAN+rVV10": 3588, "rev-vdW-DF2": 3388, "PBEsol": 3329}, "with_anharmonicity_per_cm": 3374, "harmonic_with_D_per_cm": 2612, "bond_Å": {"r²SCAN+rVV10": 0.973, "rev-vdW-DF2": 0.987, "PBEsol": 0.992}, "force_constant_eV_per_Å2": 44.1, "hydrogen_bond": "2.31 Å from H to N"}, {"assignment": "N–H stretch of NH on C and Hf", "at": "N127", "modes": 1, "harmonic_per_cm": {"r²SCAN+rVV10": 3490, "rev-vdW-DF2": 3394, "PBEsol": 3413}, "with_anharmonicity_per_cm": 3328, "harmonic_with_D_per_cm": 2551, "normal_intensity_km_per_mol": {"r²SCAN+rVV10": 1.4, "rev-vdW-DF2": 3.3, "PBEsol": 0.2}, "in_plane_intensity_km_per_mol": {"PBEsol": 8.5}, "bond_Å": {"r²SCAN+rVV10": 1.015, "rev-vdW-DF2": 1.024, "PBEsol": 1.025}, "force_constant_eV_per_Å2": 40.6}, {"assignment": "C–H stretch of CH on two C", "at": "C129 C130 C131 C132 C133", "modes": 5, "harmonic_per_cm": {"r²SCAN+rVV10": 3151, "rev-vdW-DF2": 3072, "PBEsol": 3069}, "range_per_cm": [3137, 3183], "by_field_per_cm": {"normal": 3167, "in_plane": 3150}, "with_anharmonicity_per_cm": 3024, "harmonic_with_D_per_cm": 2327, "normal_intensity_km_per_mol": {"r²SCAN+rVV10": 7.2, "rev-vdW-DF2": 6.5, "PBEsol": 7.2}, "in_plane_intensity_km_per_mol": {"PBEsol": 77}, "bond_Å": {"r²SCAN+rVV10": 1.086, "rev-vdW-DF2": 1.094, "PBEsol": 1.097}, "force_constant_eV_per_Å2": 32.0}, {"assignment": "C–C stretch of CH on two C", "at": "C129 C130 C131 C132 C133", "share_percent": 60, "mixed_with": "bend of CH on two C (17%)", "modes": 2, "harmonic_per_cm": {"r²SCAN+rVV10": 1620, "rev-vdW-DF2": 1580, "PBEsol": 1594}, "range_per_cm": [1599, 1624], "harmonic_with_D_per_cm": 1585, "normal_intensity_km_per_mol": {"r²SCAN+rVV10": 23, "rev-vdW-DF2": 20, "PBEsol": 31}, "in_plane_intensity_km_per_mol": {"PBEsol": 84}, "bond_Å": {"r²SCAN+rVV10": 1.395, "rev-vdW-DF2": 1.401, "PBEsol": 1.398}, "force_constant_eV_per_Å2": 31.5}, {"assignment": "bend of CH on two C", "at": "C129 C130 C132 C133", "share_percent": 65, "mixed_with": "C–C stretch of CH on two C (26%)", "modes": 1, "harmonic_per_cm": {"r²SCAN+rVV10": 1511, "rev-vdW-DF2": 1472, "PBEsol": 1467}, "harmonic_with_D_per_cm": 1402, "normal_intensity_km_per_mol": {"r²SCAN+rVV10": 17, "rev-vdW-DF2": 15, "PBEsol": 30}, "in_plane_intensity_km_per_mol": {"PBEsol": 110}}, {"assignment": "bend of CH on two C", "at": "C130 C131 C132", "share_percent": 46, "mixed_with": "C–C stretch of CH on two C (31%)", "modes": 1, "harmonic_per_cm": {"r²SCAN+rVV10": 1475, "rev-vdW-DF2": 1435, "PBEsol": 1435}, "normal_intensity_km_per_mol": {"r²SCAN+rVV10": 1.2, "rev-vdW-DF2": 0.9, "PBEsol": 1.5}, "in_plane_intensity_km_per_mol": {"PBEsol": 2.7}}, {"assignment": "C–C stretch of CH on two C", "at": "C129 C130 C131 C132 C133", "modes": 1, "harmonic_per_cm": {"r²SCAN+rVV10": 1367, "rev-vdW-DF2": 1337, "PBEsol": 1361}, "normal_intensity_km_per_mol": {"r²SCAN+rVV10": 0.1, "rev-vdW-DF2": 0.0, "PBEsol": 0.1}, "in_plane_intensity_km_per_mol": {"PBEsol": 14}, "bond_Å": {"r²SCAN+rVV10": 1.397, "rev-vdW-DF2": 1.402, "PBEsol": 1.4}, "force_constant_eV_per_Å2": 31.1}, {"assignment": "bend of CH on two C", "at": "C129 C130 C132 C133", "share_percent": 55, "mixed_with": "bend of NH on C and Hf (29%); C–C stretch of CH on two C (15%)", "modes": 1, "harmonic_per_cm": {"r²SCAN+rVV10": 1343, "rev-vdW-DF2": 1304, "PBEsol": 1290}, "harmonic_with_D_per_cm": 1061, "normal_intensity_km_per_mol": {"r²SCAN+rVV10": 5.6, "rev-vdW-DF2": 4.4, "PBEsol": 21}, "in_plane_intensity_km_per_mol": {"PBEsol": 78}}, {"assignment": "C–N stretch of NH on C and Hf", "at": "N127", "share_percent": 58, "mixed_with": "bend of CH on two C (18%)", "modes": 1, "harmonic_per_cm": {"r²SCAN+rVV10": 1279, "rev-vdW-DF2": 1242, "PBEsol": 1263}, "harmonic_with_D_per_cm": 1216, "bond_Å": {"r²SCAN+rVV10": 1.394, "rev-vdW-DF2": 1.406, "PBEsol": 1.394}, "force_constant_eV_per_Å2": 25.1}, {"assignment": "bend of NH on C and Hf", "at": "N127", "share_percent": 66, "mixed_with": "bend of CH on two C (17%); C–C stretch of CH on two C (15%)", "modes": 1, "harmonic_per_cm": {"r²SCAN+rVV10": 1210, "rev-vdW-DF2": 1181, "PBEsol": 1170}, "harmonic_with_D_per_cm": 962}, {"assignment": "bend of CH on two C", "at": "C129 C130 C131 C132 C133", "modes": 2, "harmonic_per_cm": {"r²SCAN+rVV10": 1189, "rev-vdW-DF2": 1158, "PBEsol": 1139}, "range_per_cm": [1164, 1194], "normal_intensity_km_per_mol": {"r²SCAN+rVV10": 2.1, "rev-vdW-DF2": 1.9, "PBEsol": 2.0}, "in_plane_intensity_km_per_mol": {"PBEsol": 8.3}}, {"assignment": "mixed C–C stretch and bend of CH in the phenyl ring", "modes": 1, "harmonic_per_cm": {"r²SCAN+rVV10": 1094, "rev-vdW-DF2": 1067, "PBEsol": 1056}, "normal_intensity_km_per_mol": {"r²SCAN+rVV10": 0.0, "rev-vdW-DF2": 0.0, "PBEsol": 0.1}}, {"assignment": "C–C stretch of CH on two C", "at": "C131 C132", "share_percent": 49, "mixed_with": "bend of CH on two C (29%); skeletal bend at CH on two C (22%)", "modes": 1, "harmonic_per_cm": {"r²SCAN+rVV10": 1048, "rev-vdW-DF2": 1023, "PBEsol": 1024}, "normal_intensity_km_per_mol": {"r²SCAN+rVV10": 0.6, "rev-vdW-DF2": 0.7, "PBEsol": 0.9}, "in_plane_intensity_km_per_mol": {"PBEsol": 5.4}, "bond_Å": {"r²SCAN+rVV10": 1.391, "rev-vdW-DF2": 1.397, "PBEsol": 1.395}, "force_constant_eV_per_Å2": 32.4}, {"assignment": "bend of CH on two C", "at": "C129 C130 C131 C132 C133", "modes": 3, "harmonic_per_cm": {"r²SCAN+rVV10": 1005, "rev-vdW-DF2": 974, "PBEsol": 967}, "range_per_cm": [987, 1020], "normal_intensity_km_per_mol": {"r²SCAN+rVV10": 2.6, "rev-vdW-DF2": 2.4, "PBEsol": 4.2}, "in_plane_intensity_km_per_mol": {"PBEsol": 3.7}}, {"assignment": "bend of CH on two C", "at": "C129 C131 C133", "modes": 1, "harmonic_per_cm": {"r²SCAN+rVV10": 920, "PBEsol": 880}, "normal_intensity_km_per_mol": {"r²SCAN+rVV10": 2.2, "PBEsol": 6.2}, "in_plane_intensity_km_per_mol": {"PBEsol": 13}}, {"assignment": "bend of OH on two Hf", "at": "O115", "share_percent": 65, "mixed_with": "bend of CH on two C (34%)", "modes": 1, "harmonic_per_cm": {"r²SCAN+rVV10": 892, "PBEsol": 924}}, {"assignment": "bend of CH on two C", "at": "C129 C132 C133", "share_percent": 72, "mixed_with": "bend of OH on two Hf (21%)", "modes": 1, "harmonic_per_cm": {"r²SCAN+rVV10": 864, "rev-vdW-DF2": 836}, "normal_intensity_km_per_mol": {"r²SCAN+rVV10": 0.1, "rev-vdW-DF2": 3.1}}, {"assignment": "skeletal bend at C on two C and N", "at": "C128", "share_percent": 50, "mixed_with": "bend of CH on two C (45%)", "modes": 1, "harmonic_per_cm": {"r²SCAN+rVV10": 775, "rev-vdW-DF2": 747, "PBEsol": 745}}, {"assignment": "bend of CH on two C", "at": "C129 C131", "share_percent": 45, "mixed_with": "skeletal bend at CH on two C (35%); skeletal bend at C on two C and N (17%)", "modes": 1, "harmonic_per_cm": {"r²SCAN+rVV10": 729, "rev-vdW-DF2": 705}}, {"assignment": "bend of OH on two Hf", "at": "O115", "modes": 1, "harmonic_per_cm": {"r²SCAN+rVV10": 658, "rev-vdW-DF2": 683}}, {"assignment": "skeletal bend at CH on two C", "at": "C129 C131 C132", "share_percent": 48, "modes": 1, "harmonic_per_cm": {"r²SCAN+rVV10": 631, "rev-vdW-DF2": 616, "PBEsol": 615}, "harmonic_with_D_per_cm": 605, "in_plane_intensity_km_per_mol": {"PBEsol": 1.1}}, {"assignment": "skeletal bend at C on two C and N", "at": "C128", "share_percent": 35, "mixed_with": "skeletal bend at CH on two C (33%)", "modes": 1, "harmonic_per_cm": {"r²SCAN+rVV10": 558, "rev-vdW-DF2": 540, "PBEsol": 537}}, {"assignment": "skeletal bend at C on two C and N", "at": "C128", "share_percent": 40, "mixed_with": "skeletal bend at CH on two C (22%); skeletal bend at Hf on N and six O (16%)", "modes": 1, "harmonic_per_cm": {"r²SCAN+rVV10": 496, "rev-vdW-DF2": 478, "PBEsol": 475}, "harmonic_with_D_per_cm": 449, "normal_intensity_km_per_mol": {"r²SCAN+rVV10": 0.4, "rev-vdW-DF2": 0.6, "PBEsol": 14}, "in_plane_intensity_km_per_mol": {"PBEsol": 1.6}}, {"assignment": "bend of NH on C and Hf", "at": "N127", "share_percent": 42, "mixed_with": "symmetric Hf–O stretch of OH on two Hf (29%); skeletal bend at OH on two Hf (15%)", "coupling_percent": 6, "modes": 1, "harmonic_per_cm": {"r²SCAN+rVV10": 456, "rev-vdW-DF2": 446}}, {"assignment": "skeletal bend at CH on two C", "at": "C129 C132", "share_percent": 70, "mixed_with": "skeletal bend at C on two C and N (15%)", "modes": 1, "harmonic_per_cm": {"r²SCAN+rVV10": 425, "rev-vdW-DF2": 409, "PBEsol": 407}, "harmonic_with_D_per_cm": 381, "normal_intensity_km_per_mol": {"r²SCAN+rVV10": 1.5, "rev-vdW-DF2": 0.5, "PBEsol": 0.0}}, {"assignment": "Hf–N stretch of NH on C and Hf", "at": "N127", "share_percent": 28, "mixed_with": "skeletal bend at C on two C and N (24%); skeletal bend at Hf on N and six O (17%)", "coupling_percent": 6, "modes": 1, "harmonic_per_cm": {"r²SCAN+rVV10": 364, "rev-vdW-DF2": 352, "PBEsol": 331}, "harmonic_with_D_per_cm": 350, "bond_Å": {"r²SCAN+rVV10": 2.137, "rev-vdW-DF2": 2.143, "PBEsol": 2.133}, "force_constant_eV_per_Å2": 9.2}], "strongest_left_out_for_their_coupling": ["antisymmetric Hf–O stretch of OH on two Hf", "symmetric Hf–O stretch of OH on two Hf"], "agreement": "rev-vdW-DF2's wavenumbers lie a mean 2.7% below r²SCAN+rVV10's, and it agrees on the order of 66 of 67 pairs of bands 20 to 200 cm⁻¹ apart. PBEsol's wavenumbers lie a mean 3.1% below r²SCAN+rVV10's, and it agrees on the order of 53 of 55 pairs of bands 20 to 200 cm⁻¹ apart.", "positions_Å": "Hf97 -3.60 9.32 13.53; O115 -5.18 6.35 14.85; N127 -3.83 9.19 15.65; C128 -4.98 9.40 16.40; C129 -5.54 8.40 17.23; C130 -6.73 8.62 17.91; C131 -7.40 9.83 17.83; C132 -6.84 10.84 17.06; C133 -5.66 10.64 16.34; H134 -4.66 7.08 15.23; H135 -3.12 8.69 16.17; H136 -5.03 7.45 17.33; H137 -7.13 7.82 18.53; H138 -8.33 10.00 18.37; H139 -7.27 11.84 17.06; H140 -5.19 11.47 15.84"}, "difference_spectrum": {"about": "r²SCAN+rVV10's harmonic spectrum of the moving groups alone, after the step less before, for a field along the normal, with Gaussian lines 20 cm⁻¹ wide at half height. These are its largest peaks above 1130 cm⁻¹ that come from the bands given, each as the km/mol of one line of the same height. A band that only shifts makes a loss beside a gain, though one of the two can be too low or too weak to be listed. Gases aren't included. Nor are any groups that were held, whose intensities can change by as much or more, as an adsorbate screens or turns them.", "peaks": [{"per_cm": 3809, "mostly": "O–H stretch of OH on Hf"}, {"per_cm": 3588, "mostly": "O–H stretch of weakly hydrogen-bonded OH on two Hf"}, {"per_cm": 3490, "gain": 1.4, "mostly": "N–H stretch of NH on C and Hf"}, {"per_cm": 3182, "gain": 3.5, "mostly": "C–H stretch of CH on two C"}, {"per_cm": 3158, "gain": 2.2, "mostly": "C–H stretch of CH on two C"}, {"per_cm": 3112, "mostly": "O–H stretch of hydrogen-bonded OH on two Hf"}, {"per_cm": 1624, "gain": 21, "mostly": "C–C stretch of CH on two C"}, {"per_cm": 1511, "mostly": "bend of CH on two C"}, {"per_cm": 1475, "gain": 1.2, "mostly": "bend of CH on two C"}, {"per_cm": 1343, "gain": 5.6, "mostly": "bend of CH on two C"}, {"per_cm": 1279, "mostly": "C–N stretch of NH on C and Hf"}, {"per_cm": 1210, "mostly": "bend of NH on C and Hf"}], "held_groups": "By PBEsol's forces in fields of ±0.1 V/Å, and with each bond as a local mode, the held bonds' stretches' summed normal intensity goes from 104 to 72 km/mol for 4 O–H."}, "run_times": ["r²SCAN+rVV10 relaxation in VASP, after a rough warm-up in PBEsol, 3 runs (126 to 137 atoms): 1,582 to 7,788 s each on 32 vCPUs (AMD EPYC).", "r²SCAN+rVV10 force constants and dipole derivatives by finite differences in VASP, after a rough warm-up in PBEsol, 7 runs (126 to 137 atoms): 2,811 to 27,648 s each on 32 vCPUs (AMD EPYC, Intel Xeon).", "rev-vdW-DF2 relaxation in VASP, after a rough warm-up in PBEsol, 3 runs (126 to 137 atoms): 1,130 to 11,230 s each on 16 vCPUs (AMD EPYC).", "rev-vdW-DF2 force constants and dipole derivatives by finite differences in VASP, after a rough warm-up in PBEsol, 5 runs (126 to 137 atoms): 2,540 to 10,935 s each on 16 vCPUs (AMD EPYC).", "PBEsol relaxation in VASP, after a rough warm-up in PBEsol, 3 runs (126 to 137 atoms): 1,282 to 9,622 s each on 16 vCPUs (AMD EPYC).", "PBEsol force constants and dipole derivatives by finite differences in VASP, after a rough warm-up in PBEsol, 5 runs (126 to 137 atoms): 1,707 to 8,060 s each on 16 vCPUs (AMD EPYC).", "PBEsol Born charges by perturbation theory in VASP, after a rough warm-up in PBEsol, 2 runs (126 to 137 atoms): 9,593 to 9,650 s each on 16 vCPUs (AMD EPYC, Intel Xeon).", "PBEsol forces in two fields along the normal in VASP, after a rough warm-up in PBEsol, 2 runs (126 to 137 atoms): 695 to 1,508 s each on 16 vCPUs (AMD EPYC)."]}